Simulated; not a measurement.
{"formula": "Ni5InAs", "space_group": "P4/mmm", "property": "electric field gradients and quadrupole couplings", "method": {"name": "r²SCAN", "program": "our DFT code", "known_error": "In our tests on 74 crystals, 83 quadrupole couplings of various elements lay typically 10% from the measured ones, and within 25% four times in five, though small ones can be far off."}, "notes": ["The gradients are for atoms at rest. Vzz is the tensor's principal value of largest size. A coupling is the size of eQVzz/h, for the isotope's tabulated quadrupole moment Q (Stone, IAEA, INDC(NDS)-0833, 2021). A site's number counts its element's sites in the structure's order.", "Spin–orbit coupling is left out, which can move the gradients at and beside In. In our tests it moved some heavy elements' by next to nothing, and Bi's in Bi₂Se₃ by over half."], "caution": "Some of these results are doubtful; see the notes after them.", "structure": {"cell": {"a": 3.72, "c": 6.47}, "sites": [["Ni", "1a", 0, 0, 0], ["Ni", "4i", 0, 0.5, 0.2867], ["In", "1c", 0.5, 0.5, 0], ["As", "1b", 0, 0, 0.5]], "relaxed_in": "r²SCAN", "starting_structure": "a calculated one, made by putting other elements into a structure from the Materials Project or the Crystallography Open Database and relaxing it with the learned potential PET-OMat"}, "values": {"sites": {"Ni1": {"Vzz_1e21_V_per_m2": -1.53, "asymmetry": 0.0, "isotope": "61Ni", "quadrupole_coupling_size_MHz": 6.01, "highest_NQR_line_MHz": 3.01}, "Ni2": {"Vzz_1e21_V_per_m2": -1.01, "asymmetry": 0.2, "isotope": "61Ni", "quadrupole_coupling_size_MHz": 3.97, "highest_NQR_line_MHz": 2.0}, "In": {"Vzz_1e21_V_per_m2": -1.96, "asymmetry": 0.0, "isotope": "115In", "quadrupole_coupling_size_MHz": 36.7, "highest_NQR_line_MHz": 6.11}, "As": {"Vzz_1e21_V_per_m2": 3.75, "asymmetry": 0.0, "Vzz_axis": "along c", "isotope": "75As", "quadrupole_coupling_size_MHz": 28.2, "highest_NQR_line_MHz": 14.1}}}, "ground_state": {"method": "r²SCAN", "program": "our DFT code", "energy_above_hull_meV_per_atom": 2, "magnetic_order": "none"}, "notes_on_the_results": {"notes": ["By Löwdin's projections, As's p orbital along the axis of Vzz holds 1.29 electrons, and the two across it 1.32 each on average. These counts move charge from anions to cations, so they compare only between sites with like neighbours, and to about 0.03 electron. In our tests an imbalance of under 0.2 electron followed the gradient poorly.", "The gradient at Ni1 and Ni2 is less sure than the known error says. In our repeats of gradients over 0.3 × 10²¹ V/m² that passed our other checks, our DFT code's and VASP's sizes differed by over a quarter at 17 of 48 sites of Ni and 12 of 44 of Ir, against 4% of all others.", "At Ni1, Ni2 and In, a coarser mesh of k-points may change the gradient by up to a quarter, or by 0.04 × 10²¹ V/m² where it is small."]}, "run_times": {"this_property": ["Our DFT code, r²SCAN single point with electric field gradients (7 atoms, 4,356 k-points): 14 s on 16 vCPUs (AMD EPYC).", "Our DFT code, r²SCAN single point with electric field gradients (7 atoms, 2,016 k-points): 20 s on 4 vCPUs (AMD EPYC).", "Our DFT code, r²SCAN single point (7 atoms, 968 k-points): 13 s on 4 vCPUs (AMD EPYC).", "Together these used 5.9 vCPU-minutes."]}}